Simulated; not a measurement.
{"formula": "LiCuU2O2Se2", "space_group": "P-4m2", "property": "refractive index and optical absorption", "method": {"name": "r²SCAN by independent particles, moved to HSE06's gap, without excitons, local fields, phonons or spin–orbit coupling", "program": "dft", "known_error": "We have no test on magnets, and in our tests on 54 other crystals with direct gaps over 1.2 eV, it missed the refractive index measured below the gap by 3% on average."}, "notes": ["In a magnet one shift for all transitions is crude, and those within an ion's own shell, which colour many such crystals, are missing. With uranium, spin–orbit coupling could lower the edge by anything from almost nothing to about 1.2 eV, and no value from this spectrum is corrected for that. If p, d or f levels of uranium form a band edge, spin–orbit coupling mixes them, which can brighten a weak or forbidden transition, though not one that parity forbids. r²SCAN misplaces the f levels of uranium, so the transitions from or to them are unreliable.", "Spin–orbit coupling, which is left out, splits a partly filled f shell, and may change the gap and this spectrum markedly.", "The onsets share the error of HSE06's gap. We have no test on such magnets, and in our tests on four magnetic dioxides of actinides HSE06 missed the measured gap by 0.3 eV on average.", "The remaining notes are on the crystal's structure and ground state.", "A partly filled 5f shell has several states in r²SCAN, and a calculation can end in one that is up to 0.1 eV per atom above the lowest, with another gap and another ranking of the magnetic orders.", "The ground state's moments on uranium are the spins alone, without the orbital moments that spin–orbit coupling brings. The real moments on uranium, and their order, may be quite different, or they may vanish.", "r²SCAN puts the filled 5f levels of uranium too high and the empty ones too low, so the real gap may be much wider than r²SCAN's.", "With spin–orbit coupling a gap in r²SCAN is usually too narrow, so it needn't be nearer the real one than the gap without.", "r²SCAN can choose the wrong magnetic order, or give one to a crystal that really has none."], "caution": "The crystal's structure or ground state is in some doubt; see the notes after the results.", "values": {"refractive_index_at_long_wavelengths": 2.99, "electronic_permittivity": 8.92, "refractive_index_at_589_nm": 2.68, "refractive_index_at_589_nm_by_polarisation": {"across c": 2.67, "along c": 2.72}, "birefringence_at_long_wavelengths": 0.175, "birefringence_at_589_nm": 0.057, "abbe_number": null, "onset_of_direct_absorption_at_1_per_μm_eV": 1.49, "onset_above_band_gap_eV": 0.11, "onset_of_direct_absorption_at_10_per_μm_eV": 1.62, "direct_absorption_at_589_nm_per_μm": 30, "efficiency_of_an_ideal_solar_cell_0.5_μm_thick_by_direct_absorption_percent": 29.6}, "structure": {"cell": {"a": 3.971, "c": 8.787}, "sites": [["Li", "1a", 0, 0, 0], ["Cu", "1b", 0.5, 0.5, 0], ["U", "2g", 0, 0.5, 0.3553], ["O", "1c", 0.5, 0.5, 0.5], ["O", "1d", 0, 0, 0.5], ["Se", "2g", 0, 0.5, 0.8273]], "relaxed_in": "r²SCAN", "starting_structure": "a calculated one from the Open Quantum Materials Database"}, "ground_state": {"method": "r²SCAN", "program": "dft", "energy_above_hull_meV_per_atom": 123, "magnetic_order": "antiferromagnetic"}, "notes_on_the_results": {"notes": ["Every transition is moved up by 0.59 eV, which makes the least direct gap 1.44 eV, as in HSE06. The band gap in HSE06 is 1.38 eV, and without phonons nothing is absorbed between the two.", "The transition across r²SCAN's least direct gap is forbidden or nearly so: its Kane energy 2|p|²/m is under 0.01 eV. The first transition at that point whose mean Kane energy is 1 eV or more lies 1.76 eV higher.", "The polarisations' onsets lie close together: their spread, from where one reaches 1 per μm to where all do, is 0.03 eV.", "Up to 8 eV, the mean ε₂, smoothed by 0.1 eV, has peaks of 9.9 at 1.9 eV, 6.3 at 4.4 eV and 8.5 at 6.5 eV.", "Light of 589 nm lies above the direct gap, so the index there is the real part of a complex one, which we haven't tested and which can change fast with the wavelength. The mean index doesn't rise from 656 nm to 486, where it is 3.38 and 2.29, so it has no Abbe number.", "Sunlight (AM1.5G) offers 33.7 mA/cm² above the band gap of 1.38 eV, of which a film 500 nm thick on a mirror, with no reflection at its front, absorbs 29.7 by direct transitions. With only the radiative loss of a perfect absorber with that gap, a film's efficiency would be 29.6%.", "The remaining notes are on the crystal's structure and ground state.", "The ground state's band edges weren't searched for again with spin–orbit coupling, so its gap with that may be too wide."]}, "run_times": {"this_property": ["HSE06 single point with band energies, 2 runs (32 atoms, 3×3×3 k-mesh, bands at 8 k-points, spin-polarised): 25 to 29 min each on 32 vCPUs (Intel Xeon).", "PBEsol+U single point, 2 runs (32 atoms, 4 k-points, spin-polarised): 50 s to 13 min each on 4 vCPUs (Intel Xeon).", "PBEsol+U search for the lowest filling of the orbitals (32 atoms, 4 k-points, spin-polarised, light settings): 2.4 min on 4 vCPUs (Intel Xeon).", "r²SCAN single point with independent-particle optics, 2 runs (32 atoms, 96 k-points, spin-polarised): 2.8 min (1 k-point for the optics, 139 empty bands) and 64 min (207 empty bands, k·p interpolation between the k-points) on 16 vCPUs.", "Together these used 48 vCPU-hours."]}}